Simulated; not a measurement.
{"formula": "MgSO4", "space_group": "Cmcm", "property": "Seebeck coefficient against doping and temperature", "of": {"carriers": "electrons"}, "method": {"name": "Boltzmann equation at a constant relaxation time, on HSE06's bands with spin–orbit coupling, as our own script fitted them to its levels and r²SCAN's", "program": "The DFT code and BoltzTraP2 26.3.1"}, "notes": ["BoltzTraP2 interpolated the bands from 149 k-points that symmetry leaves distinct, and misses further points near the edges by about 1 meV.", "Each mass is that of one parabolic band with as many electrons and the same conductivity or Seebeck coefficient.", "The values without an axis are for grains of all orientations side by side.", "While one sign of carrier conducts, the coefficient depends on how the relaxation time changes with energy, and not on its length. The second set of values has scattering in proportion to the density of states, which in doped crystals missed measurements by more, nearly always falling short, and sometimes had the wrong sign.", "The highest power factor is sought among the dopings of 10¹⁷ to 10²¹ per cm³ that give the coefficient the carriers' own sign, and leave the Fermi level within 0.5 eV of the gap.", "Doping only moves the Fermi level in the static crystal's bands, which is crude at 10²¹ per cm³. Phonon drag and polarons are left out, and whether the crystal can be so doped or so heated isn't calculated.", "The remaining notes are on the crystal's structure and ground state.", "The gap in r²SCAN is typically 20 to 30% too narrow, by our tests."], "caution": "Some of these results are doubtful; see the notes after them.", "structure": {"cell": {"a": 5.184, "b": 7.899, "c": 6.464}, "sites": [["Mg", "4a", 0, 0, 0], ["S", "4c", 0, 0.351, 0.25], ["O", "8f", 0, 0.2493, 0.0621], ["O", "8g", 0.2346, 0.4622, 0.25]], "relaxed_in": "r²SCAN", "starting_structure": "a measured one from the Crystallography Open Database"}, "values": {"net_doping_per_cm3": [1e+18, 1e+19, 1e+20, 1e+21], "seebeck_coefficient_microvolt_per_K": {"300 K": [-401, -210, -67, null], "600 K": [-491, -296, -122, null], "900 K": [-545, -348, -164, null]}, "seebeck_coefficient_with_scattering_by_density_of_states_microvolt_per_K": {"300 K": [-352, -168, -44, null], "600 K": [-443, -250, -87, null], "900 K": [-496, -300, -123, null]}, "seebeck_coefficient_by_axis_microvolt_per_K": {"a": {"300 K": [-401, -211, -67, null], "600 K": [-492, -296, -122, null], "900 K": [-545, -348, -164, null]}, "b": {"300 K": [-401, -211, -67, null], "600 K": [-492, -296, -122, null], "900 K": [-545, -348, -164, null]}, "c": {"300 K": [-400, -210, -67, null], "600 K": [-491, -295, -122, null], "900 K": [-544, -347, -163, null]}}, "conductivity_over_relaxation_time_1e18_per_ohm_m_s": {"300 K": [0.057, 0.57, 5.5, null], "600 K": [0.056, 0.56, 5.5, null], "900 K": [0.055, 0.55, 5.4, null]}, "conductivity_over_relaxation_time_by_axis_1e18_per_ohm_m_s": {"a": {"300 K": [0.066, 0.65, 6.3, null], "600 K": [0.064, 0.64, 6.3, null], "900 K": [0.063, 0.63, 6.2, null]}, "b": {"300 K": [0.055, 0.55, 5.4, null], "600 K": [0.054, 0.54, 5.3, null], "900 K": [0.053, 0.53, 5.2, null]}, "c": {"300 K": [0.051, 0.51, 4.9, null], "600 K": [0.05, 0.5, 4.8, null], "900 K": [0.049, 0.48, 4.7, null]}}, "fermi_level_above_the_conduction_band_bottom_eV": {"300 K": [-0.05, 0.01, 0.15, null], "600 K": [-0.17, -0.04, 0.14, null], "900 K": [-0.3, -0.11, 0.12, null]}, "conductivity_mass_in_electron_masses": {"300 K": [0.49, 0.49, 0.51, null], "600 K": [0.5, 0.5, 0.52, null], "900 K": [0.51, 0.51, 0.53, null]}, "seebeck_mass_in_electron_masses": {"300 K": [0.49, 0.49, 0.5, null], "600 K": [0.49, 0.49, 0.5, null], "900 K": [0.5, 0.5, 0.5, null]}, "highest_power_factor_over_relaxation_time_1e10_W_per_m_K2_s": {"300 K": 2.9, "600 K": 8.2, "900 K": 15}, "doping_at_that_power_factor_per_cm3": {"300 K": 3e+19, "600 K": 9e+19, "900 K": 2e+20}, "seebeck_coefficient_at_that_power_factor_microvolt_per_K": {"300 K": -130, "600 K": -132, "900 K": -135}, "gap_of_these_bands_eV": 7.79}, "ground_state": {"method": "r²SCAN", "program": "dft", "energy_above_hull_meV_per_atom": 0, "magnetic_order": "none"}, "notes_on_the_results": {"notes": ["The bands are r²SCAN's, corrected by a fit to HSE06's own levels at 46 k-points. Near the edges the fit misses a point that is left out of it by about 2 meV, on average.", "The bands have a gap of 7.79 eV, against a gap of 6.59 eV in r²SCAN with spin–orbit coupling.", "Within 0.3 eV of their bottom, the conduction bands have minima at Γ (one valley).", "A null Seebeck coefficient at one doping is where the Fermi level would lie over 0.5 eV beyond the gap, which wasn't calculated."], "on_the_method": {"known_error": "In our only tests with gaps over 1 eV in r²SCAN, on three oxides and TiCoSb, whose gaps reach 2.2 eV, it fell short of all 14 measured coefficients, typically by a third."}}, "run_times": {"this_property": ["r²SCAN+SOC single point with band energies, 4 runs (12 atoms, 72 k-points): from 6 s (bands at 12 k-points) to 15 s (bands at 104 k-points) on 16 vCPUs (AMD EPYC), summing to 42 s.", "Gaussian-process model of a hybrid's correction to the bands, 3 runs: 1 s each on 4 vCPUs (Intel Xeon), summing to 3 s.", "HSE06+SOC single point with band energies, 2 runs (12 atoms, 45 k-points, light settings): 57 s (bands at 15 k-points) and 59 s (bands at 19 k-points) on 16 vCPUs (AMD EPYC).", "BoltzTraP2, band interpolation and Boltzmann transport (12 atoms, 7 bands, 149 irreducible k-points): 5 s on 4 vCPUs (Intel Xeon).", "BoltzTraP2, band interpolation and search for valleys (12 atoms, 7 bands, 149 irreducible k-points): 2 s on 4 vCPUs (Intel Xeon).", "Together these used 43 vCPU-minutes."]}}